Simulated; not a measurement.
{"material": "amorphous Ti₀.₆Ga₀.₄O₁.₈ on 4H-SiC", "family": "amorphous insulators on GaN and silicon carbide", "design": {"channel": "4H-SiC", "host": "Ti", "guest": "Ga", "share": 0.4, "nitrogen": 0}, "what": "one periodic stack of amorphous Ti₀.₆Ga₀.₄O₁.₈ and 4H-SiC(0001), with two interfaces", "formula": "Ga14Ti21C120H24O75Si120", "method": "Quenched from the melt with the learned potential PET-MAD, and partly relaxed in r²SCAN with the channel's inner planes held. The barriers use this stack's line-up, HSE06 edges for the channel, and dielectric-dependent PBE0 edges for the vibrating glass. The channel is two mirrored halves, whose backs are capped with hydrogen and face each other across a gap.", "check_against_measurements": {"summary": "Barriers for holes were compared with 18 photoemission values from three groups, mostly of simple oxides on GaN. A change of insulator within one group's values was 0.63 eV off, against 1.03 eV for predicting no change, but among the metal oxides alone it was hardly better than predicting no change. Barriers for electrons failed the same check (1.6 eV off, no better than no change), and oxynitrides, the interface's own dipole and the other properties are unchecked.", "properties": {"barrier for holes": {"bar": "missed, with an error in a change of 0.63 eV, where 0.5 was allowed and predicting no change gives 1.03", "least_change_taken_as_resolved": "0.65 eV"}}, "failed": {"barrier for electrons": "an error in a change of 1.63 eV, against a bar of 0.50 and 1.60 for predicting no change"}}, "known_limit": "Against 12 measured cases on GaN and SiC, ten of this method's conduction edges were within about 0.8 eV, as often high as low. MgO's was about 3 eV too low, and that of an oxide of Al and Ti 1.5 eV too high. So a change in the barrier for electrons between insulators was no better than predicting none.", "caveats": ["By our own rule, a cell is partly crystallised if its cations' strongest Bragg peak is over half a perfect crystal's. Glassy ones have 0.15 to 0.4 of it, and some lie between.", "The hybrid's gaps of these glasses can miss those of real films by about 2 eV either way. Silica's is 9.9 eV against a measured 8.9 (Afanas'ev and Stesmans, 2000), and MgO's barriers on GaN are 2.3 eV for holes and 0.1 for electrons, against a measured 1.2 and 2.8 (Supardan and colleagues, 2019)."], "quench_ps": 14.4, "partly_crystallised": false, "strongest_bragg_peak_of_the_cations": 0.197, "barriers_ev": {"electrons": -0.164, "holes": 2.185}, "r2scan_gap_at_one_k_point_ev": 1.812, "largest_force_left_ev_angstrom": 0.047, "structure_from_learned_potential": {"lattice_angstrom": [[9.228, 5.328, 0.0], [-9.228, 5.328, 0.0], [0.0, 0.0, 42.79]], "sites_fractional": [["Si", 0.0037, 0.5062, 0.6408], ["Si", 0.1699, 0.8377, 0.6388], ["Si", 0.0085, 0.0075, 0.6405], ["Si", 0.1669, 0.3383, 0.641], ["Si", 0.3399, 0.6773, 0.6415], ["Si", 0.3381, 0.1782, 0.6416], ["Si", 0.5081, 0.5097, 0.6405], ["Si", 0.6689, 0.8402, 0.6397], ["Si", 0.5057, 0.0075, 0.6411], ["Si", 0.6673, 0.3389, 0.6413], ["Si", 0.8373, 0.6773, 0.6394], ["Si", 0.8352, 0.1768, 0.6413], ["C", 0.1712, 0.6713, 0.6256], ["C", 0.3381, 0.0085, 0.6271], ["C", 0.1712, 0.1735, 0.6255], ["C", 0.3374, 0.5071, 0.6275], ["C", 0.5037, 0.8413, 0.6252], ["C", 0.5036, 0.3407, 0.6259], ["C", 0.6703, 0.6748, 0.6247], ["C", 0.8387, 0.0083, 0.6275], ["C", 0.6687, 0.1736, 0.6257], ["C", 0.8348, 0.5061, 0.6268], ["C", 0.0043, 0.8402, 0.6246], ["C", 0.0016, 0.3389, 0.6257], ["Si", 0.1676, 0.667, 0.5817], ["Si", 0.3344, 0.0019, 0.5822], ["Si", 0.1675, 0.1676, 0.5817], ["Si", 0.334, 0.5013, 0.5824], ["Si", 0.5003, 0.8346, 0.5816], ["Si", 0.5004, 0.3344, 0.5818], ["Si", 0.667, 0.6678, 0.5812], ["Si", 0.8345, 0.0017, 0.5823], ["Si", 0.6669, 0.1678, 0.5818], ["Si", 0.8332, 0.5006, 0.5821], ["Si", 0.0005, 0.8345, 0.5812], ["Si", 1.0, 0.3339, 0.5818], ["C", 0.1667, 0.5, 0.567], ["C", 0.3333, 0.8333, 0.567], ["C", 0.1667, 1.0, 0.567], ["C", 0.3333, 0.3333, 0.567], ["C", 0.5, 0.6667, 0.567], ["C", 0.5, 0.1667, 0.567], ["C", 0.6667, 0.5, 0.567], ["C", 0.8333, 0.8333, 0.567], ["C", 0.6667, 1.0, 0.567], ["C", 0.8333, 0.3333, 0.567], ["C", 0.0, 0.6667, 0.567], ["C", 0.0, 0.1667, 0.567], ["Si", 0.1667, 0.5, 0.5228], ["Si", 0.3333, 0.8333, 0.5228], ["Si", 0.1667, 1.0, 0.5228], ["Si", 0.3333, 0.3333, 0.5228], ["Si", 0.5, 0.6667, 0.5228], ["Si", 0.5, 0.1667, 0.5228], ["Si", 0.6667, 0.5, 0.5228], ["Si", 0.8333, 0.8333, 0.5228], ["Si", 0.6667, 1.0, 0.5228], ["Si", 0.8333, 0.3333, 0.5228], ["Si", 0.0, 0.6667, 0.5228], ["Si", 0.0, 0.1667, 0.5228], ["C", 0.1667, 0.6667, 0.508], ["C", 0.3333, 0.0, 0.508], ["C", 0.1667, 0.1667, 0.508], ["C", 0.3333, 0.5, 0.508], ["C", 0.5, 0.8333, 0.508], ["C", 0.5, 0.3333, 0.508], ["C", 0.6667, 0.6667, 0.508], ["C", 0.8333, 0.0, 0.508], ["C", 0.6667, 0.1667, 0.508], ["C", 0.8333, 0.5, 0.508], ["C", 0.0, 0.8333, 0.508], ["C", 0.0, 0.3333, 0.508], ["Si", 0.1667, 0.6667, 0.4639], ["Si", 0.3333, 0.0, 0.4639], ["Si", 0.1667, 0.1667, 0.4639], ["Si", 0.3333, 0.5, 0.4639], ["Si", 0.5, 0.8333, 0.4639], ["Si", 0.5, 0.3333, 0.4639], ["Si", 0.6667, 0.6667, 0.4639], ["Si", 0.8333, 0.0, 0.4639], ["Si", 0.6667, 0.1667, 0.4639], ["Si", 0.8333, 0.5, 0.4639], ["Si", 0.0, 0.8333, 0.4639], ["Si", 0.0, 0.3333, 0.4639], ["C", 1.0, 0.5, 0.4493], ["C", 0.1667, 0.8333, 0.4493], ["C", 0.0, 0.0, 0.4493], ["C", 0.1667, 0.3333, 0.4493], ["C", 0.3333, 0.6667, 0.4493], ["C", 0.3333, 0.1667, 0.4493], ["C", 0.5, 0.5, 0.4493], ["C", 0.6667, 0.8333, 0.4493], ["C", 0.5, 1.0, 0.4493], ["C", 0.6667, 0.3333, 0.4493], ["C", 0.8333, 0.6667, 0.4493], ["C", 0.8333, 0.1667, 0.4493], ["Si", 1.0, 0.5, 0.4051], ["Si", 0.1667, 0.8333, 0.4051], ["Si", 0.0, 0.0, 0.4051], ["Si", 0.1667, 0.3333, 0.4051], ["Si", 0.3333, 0.6667, 0.4051], ["Si", 0.3333, 0.1667, 0.4051], ["Si", 0.5, 0.5, 0.4051], ["Si", 0.6667, 0.8333, 0.4051], ["Si", 0.5, 1.0, 0.4051], ["Si", 0.6667, 0.3333, 0.4051], ["Si", 0.8333, 0.6667, 0.4051], ["Si", 0.8333, 0.1667, 0.4051], ["C", 0.1667, 0.6667, 0.3903], ["C", 0.3333, 0.0, 0.3903], ["C", 0.1667, 0.1667, 0.3903], ["C", 0.3333, 0.5, 0.3903], ["C", 0.5, 0.8333, 0.3903], ["C", 0.5, 0.3333, 0.3903], ["C", 0.6667, 0.6667, 0.3903], ["C", 0.8333, 0.0, 0.3903], ["C", 0.6667, 0.1667, 0.3903], ["C", 0.8333, 0.5, 0.3903], ["C", 0.0, 0.8333, 0.3903], ["C", 0.0, 0.3333, 0.3903], ["H", 0.1667, 0.6667, 0.3653], ["H", 0.3333, 0.0, 0.3653], ["H", 0.1667, 0.1667, 0.3653], ["H", 0.3333, 0.5, 0.3653], ["H", 0.5, 0.8333, 0.3653], ["H", 0.5, 0.3333, 0.3653], ["H", 0.6667, 0.6667, 0.3653], ["H", 0.8333, 0.0, 0.3653], ["H", 0.6667, 0.1667, 0.3653], ["H", 0.8333, 0.5, 0.3653], ["H", 0.0, 0.8333, 0.3653], ["H", 0.0, 0.3333, 0.3653], ["Si", 0.9995, 0.501, 0.0003], ["Si", 0.1604, 0.8297, 0.9988], ["Si", 0.9962, 0.9951, 0.9989], ["Si", 0.1608, 0.3326, 0.0011], ["Si", 0.3302, 0.6691, 0.9991], ["Si", 0.3306, 0.1677, 0.9983], ["Si", 0.4954, 0.4985, 0.0027], ["Si", 0.6609, 0.8291, 0.9999], ["Si", 0.5013, 0.9966, 0.9983], ["Si", 0.6622, 0.3313, 0.9979], ["Si", 0.8293, 0.6648, 0.0006], ["Si", 0.8334, 0.169, 0.0007], ["C", 0.1645, 0.6671, 0.0147], ["C", 0.3317, 0.9989, 0.0119], ["C", 0.1624, 0.1645, 0.014], ["C", 0.3287, 0.5004, 0.0149], ["C", 0.4974, 0.8313, 0.015], ["C", 0.4972, 0.3316, 0.0148], ["C", 0.6638, 0.6652, 0.0153], ["C", 0.83, 0.9979, 0.0134], ["C", 0.6641, 0.1659, 0.0138], ["C", 0.8304, 0.4979, 0.0137], ["C", 0.9968, 0.831, 0.015], ["C", 0.9981, 0.3349, 0.0158], ["Si", 0.1665, 0.667, 0.0587], ["Si", 0.3332, 0.9998, 0.0576], ["Si", 0.1659, 0.166, 0.0584], ["Si", 0.3323, 0.5003, 0.059], ["Si", 0.4995, 0.833, 0.0587], ["Si", 0.4996, 0.3325, 0.0587], ["Si", 0.6664, 0.6667, 0.0592], ["Si", 0.8327, 0.9995, 0.0583], ["Si", 0.6659, 0.1665, 0.0582], ["Si", 0.8327, 0.4994, 0.0584], ["Si", 0.9998, 0.833, 0.0588], ["Si", 0.9999, 0.3339, 0.0593], ["C", 0.1667, 0.5, 0.0734], ["C", 0.3333, 0.8333, 0.0734], ["C", 0.1667, 1.0, 0.0734], ["C", 0.3333, 0.3333, 0.0734], ["C", 0.5, 0.6667, 0.0734], ["C", 0.5, 0.1667, 0.0734], ["C", 0.6667, 0.5, 0.0734], ["C", 0.8333, 0.8333, 0.0734], ["C", 0.6667, 1.0, 0.0734], ["C", 0.8333, 0.3333, 0.0734], ["C", 0.0, 0.6667, 0.0734], ["C", 0.0, 0.1667, 0.0734], ["Si", 0.1667, 0.5, 0.1177], ["Si", 0.3333, 0.8333, 0.1177], ["Si", 0.1667, 1.0, 0.1177], ["Si", 0.3333, 0.3333, 0.1177], ["Si", 0.5, 0.6667, 0.1177], ["Si", 0.5, 0.1667, 0.1177], ["Si", 0.6667, 0.5, 0.1177], ["Si", 0.8333, 0.8333, 0.1177], ["Si", 0.6667, 1.0, 0.1177], ["Si", 0.8333, 0.3333, 0.1177], ["Si", 0.0, 0.6667, 0.1177], ["Si", 0.0, 0.1667, 0.1177], ["C", 0.1667, 0.6667, 0.1324], ["C", 0.3333, 0.0, 0.1324], ["C", 0.1667, 0.1667, 0.1324], ["C", 0.3333, 0.5, 0.1324], ["C", 0.5, 0.8333, 0.1324], ["C", 0.5, 0.3333, 0.1324], ["C", 0.6667, 0.6667, 0.1324], ["C", 0.8333, 0.0, 0.1324], ["C", 0.6667, 0.1667, 0.1324], ["C", 0.8333, 0.5, 0.1324], ["C", 0.0, 0.8333, 0.1324], ["C", 0.0, 0.3333, 0.1324], ["Si", 0.1667, 0.6667, 0.1765], ["Si", 0.3333, 0.0, 0.1765], ["Si", 0.1667, 0.1667, 0.1765], ["Si", 0.3333, 0.5, 0.1765], ["Si", 0.5, 0.8333, 0.1765], ["Si", 0.5, 0.3333, 0.1765], ["Si", 0.6667, 0.6667, 0.1765], ["Si", 0.8333, 0.0, 0.1765], ["Si", 0.6667, 0.1667, 0.1765], ["Si", 0.8333, 0.5, 0.1765], ["Si", 0.0, 0.8333, 0.1765], ["Si", 0.0, 0.3333, 0.1765], ["C", 1.0, 0.5, 0.1911], ["C", 0.1667, 0.8333, 0.1911], ["C", 0.0, 0.0, 0.1911], ["C", 0.1667, 0.3333, 0.1911], ["C", 0.3333, 0.6667, 0.1911], ["C", 0.3333, 0.1667, 0.1911], ["C", 0.5, 0.5, 0.1911], ["C", 0.6667, 0.8333, 0.1911], ["C", 0.5, 1.0, 0.1911], ["C", 0.6667, 0.3333, 0.1911], ["C", 0.8333, 0.6667, 0.1911], ["C", 0.8333, 0.1667, 0.1911], ["Si", 1.0, 0.5, 0.2354], ["Si", 0.1667, 0.8333, 0.2354], ["Si", 0.0, 0.0, 0.2354], ["Si", 0.1667, 0.3333, 0.2354], ["Si", 0.3333, 0.6667, 0.2354], ["Si", 0.3333, 0.1667, 0.2354], ["Si", 0.5, 0.5, 0.2354], ["Si", 0.6667, 0.8333, 0.2354], ["Si", 0.5, 1.0, 0.2354], ["Si", 0.6667, 0.3333, 0.2354], ["Si", 0.8333, 0.6667, 0.2354], ["Si", 0.8333, 0.1667, 0.2354], ["C", 0.1667, 0.6667, 0.2501], ["C", 0.3333, 0.0, 0.2501], ["C", 0.1667, 0.1667, 0.2501], ["C", 0.3333, 0.5, 0.2501], ["C", 0.5, 0.8333, 0.2501], ["C", 0.5, 0.3333, 0.2501], ["C", 0.6667, 0.6667, 0.2501], ["C", 0.8333, 0.0, 0.2501], ["C", 0.6667, 0.1667, 0.2501], ["C", 0.8333, 0.5, 0.2501], ["C", 0.0, 0.8333, 0.2501], ["C", 0.0, 0.3333, 0.2501], ["H", 0.1667, 0.6667, 0.2751], ["H", 0.3333, 0.0, 0.2751], ["H", 0.1667, 0.1667, 0.2751], ["H", 0.3333, 0.5, 0.2751], ["H", 0.5, 0.8333, 0.2751], ["H", 0.5, 0.3333, 0.2751], ["H", 0.6667, 0.6667, 0.2751], ["H", 0.8333, 0.0, 0.2751], ["H", 0.6667, 0.1667, 0.2751], ["H", 0.8333, 0.5, 0.2751], ["H", 0.0, 0.8333, 0.2751], ["H", 0.0, 0.3333, 0.2751], ["O", 0.3298, 0.1865, 0.9604], ["O", 0.5125, 0.6698, 0.9086], ["O", 0.9757, 0.1938, 0.9069], ["Ga", 0.1802, 0.1944, 0.7008], ["Ti", 0.4931, 0.2392, 0.7805], ["Ti", 0.0397, 0.849, 0.7036], ["O", 0.352, 0.8488, 0.7337], ["O", 0.1674, 0.9793, 0.7309], ["Ga", 0.3857, 0.4406, 0.8107], ["Ga", 0.6605, 0.3444, 0.9183], ["Ti", 0.5194, 0.3828, 0.7121], ["O", 0.3589, 0.3752, 0.7277], ["O", 0.2811, 0.6515, 0.8513], ["O", 0.5053, 0.4084, 0.785], ["O", 0.8438, 0.708, 0.6772], ["O", 0.6752, 0.2753, 0.7988], ["O", 0.9191, 0.8287, 0.8419], ["O", 0.3598, 0.7061, 0.6795], ["O", 0.2884, 0.1021, 0.7812], ["Ti", 0.5931, 0.1841, 0.845], ["Ti", 0.8027, 0.1454, 0.885], ["O", 0.5333, 0.9958, 0.8476], ["O", 0.8604, 0.8281, 0.7291], ["Ga", 0.3738, 0.8474, 0.8659], ["Ga", 0.325, 0.3435, 0.945], ["Ga", 0.0215, 0.5182, 0.7189], ["O", 0.4728, 0.0296, 0.7822], ["O", 0.8679, 0.5532, 0.7865], ["O", 0.8826, 0.0836, 0.8496], ["O", 0.8601, 0.1966, 0.9632], ["O", 0.1966, 0.3103, 0.7947], ["O", 0.2833, 0.3294, 0.9035], ["Ti", 0.5234, 0.8518, 0.9312], ["Ti", 0.835, 0.6388, 0.8245], ["Ga", 0.5792, 0.7145, 0.7743], ["O", 0.1544, 0.3258, 0.6784], ["O", 0.84, 0.3546, 0.7359], ["O", 0.2257, 0.7624, 0.7925], ["Ti", 0.88, 0.7054, 0.7593], ["Ga", 0.6346, 0.6409, 0.8787], ["O", 0.7803, 0.2571, 0.8546], ["O", 0.9901, 0.9707, 0.9609], ["O", 0.0325, 0.8521, 0.778], ["O", 0.1606, 0.8331, 0.6767], ["O", 0.2255, 0.1633, 0.8577], ["Ti", 0.4814, 0.8478, 0.7078], ["O", 0.9945, 0.676, 0.7286], ["O", 0.1488, 0.5067, 0.9105], ["O", 0.6591, 0.8328, 0.6779], ["Ti", 0.9679, 0.8252, 0.9331], ["O", 0.0128, 0.5028, 0.9614], ["O", 0.5966, 0.4744, 0.909], ["O", 0.0351, 0.0119, 0.679], ["O", 0.3291, 0.6859, 0.9608], ["Ti", 0.0097, 0.2357, 0.8165], ["O", 0.5444, 0.2494, 0.7368], ["Ti", 0.4074, 0.2905, 0.8681], ["O", 0.9804, 0.054, 0.7999], ["O", 0.4867, 0.4995, 0.9639], ["O", 0.8165, 0.6675, 0.9622], ["O", 0.7452, 0.7127, 0.7918], ["Ti", 0.1078, 0.0617, 0.769], ["O", 0.8475, 0.1886, 0.7878], ["O", 0.4161, 0.471, 0.8531], ["Ga", 0.1799, 0.6843, 0.9335], ["O", 0.5656, 0.7458, 0.7318], ["O", 0.0246, 0.4301, 0.8063], ["O", 0.6512, 0.3265, 0.6801], ["Ti", 0.8585, 0.371, 0.7804], ["Ti", 0.2527, 0.4908, 0.8778], ["O", 0.8203, 0.3127, 0.9119], ["O", 0.7978, 0.7537, 0.9091], ["O", 0.4633, 0.2453, 0.8308], ["O", 0.6428, 0.8058, 0.9614], ["Ga", 0.6412, 0.6404, 0.9388], ["O", 0.2382, 0.8998, 0.8565], ["O", 0.5178, 0.9798, 0.9606], ["O", 0.5327, 0.2207, 0.8858], ["O", 0.1348, 0.8084, 0.9605], ["O", 0.3444, 0.2059, 0.68], ["O", 0.3922, 0.5785, 0.7833], ["O", 0.65, 0.0436, 0.7321], ["O", 0.6685, 0.5519, 0.7304], ["Ti", 0.9775, 0.3387, 0.9362], ["O", 0.9989, 0.6441, 0.8432], ["O", 0.16, 0.3385, 0.9622], ["O", 0.0627, 0.9641, 0.9001], ["O", 0.0462, 0.7196, 0.9072], ["Ga", 0.6529, 0.0458, 0.7756], ["O", 0.0038, 0.5058, 0.6778], ["Ti", 0.2828, 0.9093, 0.7672], ["Ti", 0.6933, 0.709, 0.7052], ["Ga", 0.1062, 0.1497, 0.8899], ["O", 0.1192, 0.353, 0.8544], ["O", 0.6598, 0.8951, 0.7936], ["Ga", 0.2407, 0.4135, 0.7541], ["O", 0.6543, 0.3297, 0.9604], ["O", 0.8167, 0.1902, 0.6793], ["O", 0.6959, 0.5403, 0.8504], ["O", 0.6599, 0.9915, 0.9048], ["O", 0.5216, 0.0112, 0.6797], ["O", 0.6552, 0.7837, 0.8503], ["O", 0.0995, 0.1846, 0.7398], ["Ga", 0.1361, 0.6193, 0.8213], ["Ti", 0.6983, 0.2053, 0.708], ["O", 0.5417, 0.5256, 0.6785], ["Ti", 0.0632, 0.821, 0.8703], ["Ti", 0.7971, 0.9036, 0.8265], ["O", 0.1387, 0.4986, 0.745], ["O", 0.3559, 0.8146, 0.9084]]}, "structure_after_r2scan": {"lattice_angstrom": [[9.228, 5.328, 0.0], [-9.228, 5.328, 0.0], [0.0, 0.0, 42.79]], "sites_fractional": [["Si", 0.0033, 0.5019, 0.6404], ["Si", 0.1674, 0.8324, 0.6388], ["Si", 0.0064, 0.0019, 0.6409], ["Si", 0.1639, 0.3334, 0.6413], ["Si", 0.3377, 0.6723, 0.6412], ["Si", 0.3358, 0.1738, 0.6416], ["Si", 0.5057, 0.5047, 0.6404], ["Si", 0.6671, 0.8353, 0.6399], ["Si", 0.5032, 0.0022, 0.641], ["Si", 0.6647, 0.3336, 0.6413], ["Si", 0.8352, 0.6719, 0.6391], ["Si", 0.8331, 0.1717, 0.6411], ["C", 0.1699, 0.6677, 0.6254], ["C", 0.3358, 0.0042, 0.6275], ["C", 0.1688, 0.1692, 0.6258], ["C", 0.335, 0.5022, 0.6277], ["C", 0.5025, 0.8372, 0.6253], ["C", 0.5016, 0.3365, 0.6259], ["C", 0.6683, 0.6703, 0.6248], ["C", 0.8371, 0.0037, 0.6278], ["C", 0.6666, 0.169, 0.6258], ["C", 0.8335, 0.5016, 0.6271], ["C", 0.0023, 0.8357, 0.6247], ["C", 0.9998, 0.3346, 0.6256], ["Si", 0.1674, 0.6665, 0.5815], ["Si", 0.334, 0.0011, 0.5822], ["Si", 0.167, 0.1669, 0.5818], ["Si", 0.3335, 0.5003, 0.5824], ["Si", 0.5002, 0.834, 0.5816], ["Si", 0.5001, 0.3336, 0.5818], ["Si", 0.6666, 0.6671, 0.5812], ["Si", 0.8343, 0.0009, 0.5823], ["Si", 0.6665, 0.1671, 0.5817], ["Si", 0.8329, 0.4998, 0.5821], ["Si", 0.0003, 0.8339, 0.5812], ["Si", 0.9997, 0.3332, 0.5818], ["C", 0.1667, 0.5, 0.567], ["C", 0.3333, 0.8333, 0.567], ["C", 0.1667, 1.0, 0.567], ["C", 0.3333, 0.3333, 0.567], ["C", 0.5, 0.6667, 0.567], ["C", 0.5, 0.1667, 0.567], ["C", 0.6667, 0.5, 0.567], ["C", 0.8333, 0.8333, 0.567], ["C", 0.6667, 1.0, 0.567], ["C", 0.8333, 0.3333, 0.567], ["C", 0.0, 0.6667, 0.567], ["C", 0.0, 0.1667, 0.567], ["Si", 0.1667, 0.5, 0.5228], ["Si", 0.3333, 0.8333, 0.5228], ["Si", 0.1667, 1.0, 0.5228], ["Si", 0.3333, 0.3333, 0.5228], ["Si", 0.5, 0.6667, 0.5228], ["Si", 0.5, 0.1667, 0.5228], ["Si", 0.6667, 0.5, 0.5228], ["Si", 0.8333, 0.8333, 0.5228], ["Si", 0.6667, 1.0, 0.5228], ["Si", 0.8333, 0.3333, 0.5228], ["Si", 0.0, 0.6667, 0.5228], ["Si", 0.0, 0.1667, 0.5228], ["C", 0.1667, 0.6667, 0.508], ["C", 0.3333, 0.0, 0.508], ["C", 0.1667, 0.1667, 0.508], ["C", 0.3333, 0.5, 0.508], ["C", 0.5, 0.8333, 0.508], ["C", 0.5, 0.3333, 0.508], ["C", 0.6667, 0.6667, 0.508], ["C", 0.8333, 0.0, 0.508], ["C", 0.6667, 0.1667, 0.508], ["C", 0.8333, 0.5, 0.508], ["C", 0.0, 0.8333, 0.508], ["C", 0.0, 0.3333, 0.508], ["Si", 0.1667, 0.6667, 0.4639], ["Si", 0.3333, 0.0, 0.4639], ["Si", 0.1667, 0.1667, 0.4639], ["Si", 0.3333, 0.5, 0.4639], ["Si", 0.5, 0.8333, 0.4639], ["Si", 0.5, 0.3333, 0.4639], ["Si", 0.6667, 0.6667, 0.4639], ["Si", 0.8333, 0.0, 0.4639], ["Si", 0.6667, 0.1667, 0.4639], ["Si", 0.8333, 0.5, 0.4639], ["Si", 0.0, 0.8333, 0.4639], ["Si", 0.0, 0.3333, 0.4639], ["C", 1.0, 0.5, 0.4493], ["C", 0.1667, 0.8333, 0.4493], ["C", 0.0, 0.0, 0.4493], ["C", 0.1667, 0.3333, 0.4493], ["C", 0.3333, 0.6667, 0.4493], ["C", 0.3333, 0.1667, 0.4493], ["C", 0.5, 0.5, 0.4493], ["C", 0.6667, 0.8333, 0.4493], ["C", 0.5, 1.0, 0.4493], ["C", 0.6667, 0.3333, 0.4493], ["C", 0.8333, 0.6667, 0.4493], ["C", 0.8333, 0.1667, 0.4493], ["Si", 1.0, 0.5, 0.4051], ["Si", 0.1667, 0.8333, 0.4051], ["Si", 0.0, 0.0, 0.4051], ["Si", 0.1667, 0.3333, 0.4051], ["Si", 0.3333, 0.6667, 0.4051], ["Si", 0.3333, 0.1667, 0.4051], ["Si", 0.5, 0.5, 0.4051], ["Si", 0.6667, 0.8333, 0.4051], ["Si", 0.5, 1.0, 0.4051], ["Si", 0.6667, 0.3333, 0.4051], ["Si", 0.8333, 0.6667, 0.4051], ["Si", 0.8333, 0.1667, 0.4051], ["C", 0.1667, 0.6667, 0.3903], ["C", 0.3333, 0.0, 0.3903], ["C", 0.1667, 0.1667, 0.3903], ["C", 0.3333, 0.5, 0.3903], ["C", 0.5, 0.8333, 0.3903], ["C", 0.5, 0.3333, 0.3903], ["C", 0.6667, 0.6667, 0.3903], ["C", 0.8333, 0.0, 0.3903], ["C", 0.6667, 0.1667, 0.3903], ["C", 0.8333, 0.5, 0.3903], ["C", 0.0, 0.8333, 0.3903], ["C", 0.0, 0.3333, 0.3903], ["H", 0.1667, 0.6667, 0.3653], ["H", 0.3333, 0.0, 0.3653], ["H", 0.1667, 0.1667, 0.3653], ["H", 0.3333, 0.5, 0.3653], ["H", 0.5, 0.8333, 0.3653], ["H", 0.5, 0.3333, 0.3653], ["H", 0.6667, 0.6667, 0.3653], ["H", 0.8333, 0.0, 0.3653], ["H", 0.6667, 0.1667, 0.3653], ["H", 0.8333, 0.5, 0.3653], ["H", 0.0, 0.8333, 0.3653], ["H", 0.0, 0.3333, 0.3653], ["Si", 0.9999, 0.4977, 0.0001], ["Si", 0.16, 0.8267, 0.999], ["Si", 0.9972, 0.9922, 0.9988], ["Si", 0.1622, 0.33, 0.0008], ["Si", 0.3308, 0.6664, 0.9995], ["Si", 0.3312, 0.1657, 0.9984], ["Si", 0.4972, 0.4965, 0.0026], ["Si", 0.6616, 0.8285, 0.0007], ["Si", 0.5009, 0.9946, 0.9984], ["Si", 0.6631, 0.3292, 0.9979], ["Si", 0.8298, 0.6632, 0.0015], ["Si", 0.8343, 0.1666, 0.001], ["C", 0.1647, 0.6645, 0.0146], ["C", 0.3315, 0.9967, 0.0117], ["C", 0.1628, 0.1621, 0.0139], ["C", 0.3302, 0.4983, 0.0146], ["C", 0.4976, 0.83, 0.0152], ["C", 0.4984, 0.3298, 0.0147], ["C", 0.6639, 0.6639, 0.0156], ["C", 0.8313, 0.9963, 0.0135], ["C", 0.6645, 0.1639, 0.0136], ["C", 0.8312, 0.4959, 0.0136], ["C", 0.9976, 0.8292, 0.0153], ["C", 0.9993, 0.3328, 0.0157], ["Si", 0.1663, 0.6663, 0.0587], ["Si", 0.333, 0.9994, 0.0576], ["Si", 0.1657, 0.1655, 0.0583], ["Si", 0.3324, 0.4999, 0.0589], ["Si", 0.4994, 0.8328, 0.0589], ["Si", 0.4998, 0.3322, 0.0587], ["Si", 0.6661, 0.6663, 0.0594], ["Si", 0.8331, 0.9993, 0.0584], ["Si", 0.6659, 0.1661, 0.0582], ["Si", 0.8329, 0.4989, 0.0584], ["Si", 1.0, 0.8328, 0.0589], ["Si", 0.0001, 0.3336, 0.0592], ["C", 0.1667, 0.5, 0.0734], ["C", 0.3333, 0.8333, 0.0734], ["C", 0.1667, 1.0, 0.0734], ["C", 0.3333, 0.3333, 0.0734], ["C", 0.5, 0.6667, 0.0734], ["C", 0.5, 0.1667, 0.0734], ["C", 0.6667, 0.5, 0.0734], ["C", 0.8333, 0.8333, 0.0734], ["C", 0.6667, 1.0, 0.0734], ["C", 0.8333, 0.3333, 0.0734], ["C", 0.0, 0.6667, 0.0734], ["C", 0.0, 0.1667, 0.0734], ["Si", 0.1667, 0.5, 0.1177], ["Si", 0.3333, 0.8333, 0.1177], ["Si", 0.1667, 1.0, 0.1177], ["Si", 0.3333, 0.3333, 0.1177], ["Si", 0.5, 0.6667, 0.1177], ["Si", 0.5, 0.1667, 0.1177], ["Si", 0.6667, 0.5, 0.1177], ["Si", 0.8333, 0.8333, 0.1177], ["Si", 0.6667, 1.0, 0.1177], ["Si", 0.8333, 0.3333, 0.1177], ["Si", 0.0, 0.6667, 0.1177], ["Si", 0.0, 0.1667, 0.1177], ["C", 0.1667, 0.6667, 0.1324], ["C", 0.3333, 0.0, 0.1324], ["C", 0.1667, 0.1667, 0.1324], ["C", 0.3333, 0.5, 0.1324], ["C", 0.5, 0.8333, 0.1324], ["C", 0.5, 0.3333, 0.1324], ["C", 0.6667, 0.6667, 0.1324], ["C", 0.8333, 0.0, 0.1324], ["C", 0.6667, 0.1667, 0.1324], ["C", 0.8333, 0.5, 0.1324], ["C", 0.0, 0.8333, 0.1324], ["C", 0.0, 0.3333, 0.1324], ["Si", 0.1667, 0.6667, 0.1765], ["Si", 0.3333, 0.0, 0.1765], ["Si", 0.1667, 0.1667, 0.1765], ["Si", 0.3333, 0.5, 0.1765], ["Si", 0.5, 0.8333, 0.1765], ["Si", 0.5, 0.3333, 0.1765], ["Si", 0.6667, 0.6667, 0.1765], ["Si", 0.8333, 0.0, 0.1765], ["Si", 0.6667, 0.1667, 0.1765], ["Si", 0.8333, 0.5, 0.1765], ["Si", 0.0, 0.8333, 0.1765], ["Si", 0.0, 0.3333, 0.1765], ["C", 1.0, 0.5, 0.1911], ["C", 0.1667, 0.8333, 0.1911], ["C", 0.0, 0.0, 0.1911], ["C", 0.1667, 0.3333, 0.1911], ["C", 0.3333, 0.6667, 0.1911], ["C", 0.3333, 0.1667, 0.1911], ["C", 0.5, 0.5, 0.1911], ["C", 0.6667, 0.8333, 0.1911], ["C", 0.5, 1.0, 0.1911], ["C", 0.6667, 0.3333, 0.1911], ["C", 0.8333, 0.6667, 0.1911], ["C", 0.8333, 0.1667, 0.1911], ["Si", 1.0, 0.5, 0.2354], ["Si", 0.1667, 0.8333, 0.2354], ["Si", 0.0, 0.0, 0.2354], ["Si", 0.1667, 0.3333, 0.2354], ["Si", 0.3333, 0.6667, 0.2354], ["Si", 0.3333, 0.1667, 0.2354], ["Si", 0.5, 0.5, 0.2354], ["Si", 0.6667, 0.8333, 0.2354], ["Si", 0.5, 1.0, 0.2354], ["Si", 0.6667, 0.3333, 0.2354], ["Si", 0.8333, 0.6667, 0.2354], ["Si", 0.8333, 0.1667, 0.2354], ["C", 0.1667, 0.6667, 0.2501], ["C", 0.3333, 0.0, 0.2501], ["C", 0.1667, 0.1667, 0.2501], ["C", 0.3333, 0.5, 0.2501], ["C", 0.5, 0.8333, 0.2501], ["C", 0.5, 0.3333, 0.2501], ["C", 0.6667, 0.6667, 0.2501], ["C", 0.8333, 0.0, 0.2501], ["C", 0.6667, 0.1667, 0.2501], ["C", 0.8333, 0.5, 0.2501], ["C", 0.0, 0.8333, 0.2501], ["C", 0.0, 0.3333, 0.2501], ["H", 0.1667, 0.6667, 0.2751], ["H", 0.3333, 0.0, 0.2751], ["H", 0.1667, 0.1667, 0.2751], ["H", 0.3333, 0.5, 0.2751], ["H", 0.5, 0.8333, 0.2751], ["H", 0.5, 0.3333, 0.2751], ["H", 0.6667, 0.6667, 0.2751], ["H", 0.8333, 0.0, 0.2751], ["H", 0.6667, 0.1667, 0.2751], ["H", 0.8333, 0.5, 0.2751], ["H", 0.0, 0.8333, 0.2751], ["H", 0.0, 0.3333, 0.2751], ["O", 0.3319, 0.1836, 0.9605], ["O", 0.5132, 0.6576, 0.9102], ["O", 0.9734, 0.1757, 0.9076], ["Ga", 0.1707, 0.1829, 0.7002], ["Ti", 0.4811, 0.2068, 0.7795], ["Ti", 0.0289, 0.8264, 0.7035], ["O", 0.3384, 0.8176, 0.7337], ["O", 0.156, 0.9445, 0.7325], ["Ga", 0.3814, 0.421, 0.8104], ["Ga", 0.6499, 0.3164, 0.918], ["Ti", 0.5057, 0.3658, 0.7119], ["O", 0.3485, 0.3667, 0.7277], ["O", 0.2685, 0.6233, 0.8519], ["O", 0.4924, 0.3756, 0.7856], ["O", 0.8387, 0.6973, 0.6772], ["O", 0.6669, 0.2237, 0.7928], ["O", 0.908, 0.8025, 0.8414], ["O", 0.3578, 0.6979, 0.6792], ["O", 0.2728, 0.0746, 0.7821], ["Ti", 0.5807, 0.1476, 0.8454], ["Ti", 0.8009, 0.1267, 0.8851], ["O", 0.5188, 0.959, 0.8469], ["O", 0.8521, 0.8061, 0.7296], ["Ga", 0.3596, 0.818, 0.8658], ["Ga", 0.3312, 0.3415, 0.9444], ["Ga", 0.0009, 0.4883, 0.718], ["O", 0.4485, 0.9943, 0.7821], ["O", 0.8481, 0.5165, 0.7863], ["O", 0.8734, 0.0574, 0.85], ["O", 0.86, 0.1898, 0.9634], ["O", 0.1896, 0.2928, 0.7961], ["O", 0.2761, 0.3168, 0.9039], ["Ti", 0.5151, 0.8443, 0.9322], ["Ti", 0.824, 0.613, 0.8238], ["Ga", 0.5685, 0.7006, 0.7744], ["O", 0.1461, 0.3163, 0.6788], ["O", 0.82, 0.3318, 0.7336], ["O", 0.2065, 0.7265, 0.7921], ["Ti", 0.8597, 0.671, 0.7586], ["Ga", 0.6241, 0.6155, 0.8796], ["O", 0.77, 0.2281, 0.8538], ["O", 0.9925, 0.963, 0.9609], ["O", 0.0124, 0.8154, 0.7785], ["O", 0.1543, 0.8204, 0.6768], ["O", 0.2358, 0.144, 0.8611], ["Ti", 0.4773, 0.8348, 0.708], ["O", 0.9798, 0.6489, 0.7281], ["O", 0.1442, 0.49, 0.9105], ["O", 0.6561, 0.8236, 0.6784], ["Ti", 0.9703, 0.8129, 0.9342], ["O", 0.0149, 0.4955, 0.9611], ["O", 0.5626, 0.4243, 0.9046], ["O", 0.0321, 0.9999, 0.6796], ["O", 0.3299, 0.6819, 0.9611], ["Ti", 0.0035, 0.2091, 0.8167], ["O", 0.5221, 0.2252, 0.7358], ["Ti", 0.4187, 0.2778, 0.8696], ["O", 0.9762, 0.0283, 0.8009], ["O", 0.4939, 0.4971, 0.9635], ["O", 0.8165, 0.6669, 0.9631], ["O", 0.7293, 0.6873, 0.7916], ["Ti", 0.0935, 0.0256, 0.7689], ["O", 0.859, 0.1711, 0.7856], ["O", 0.4082, 0.4507, 0.8529], ["Ga", 0.1733, 0.6661, 0.9341], ["O", 0.5592, 0.7312, 0.7318], ["O", 0.013, 0.4044, 0.8096], ["O", 0.6432, 0.3153, 0.6801], ["Ti", 0.8722, 0.351, 0.7777], ["Ti", 0.2425, 0.4614, 0.8777], ["O", 0.8183, 0.297, 0.9113], ["O", 0.7887, 0.7196, 0.909], ["O", 0.4709, 0.2275, 0.8317], ["O", 0.6431, 0.8075, 0.962], ["Ga", 0.6448, 0.65, 0.9404], ["O", 0.2237, 0.8706, 0.8565], ["O", 0.5143, 0.9763, 0.9605], ["O", 0.5273, 0.1833, 0.8863], ["O", 0.1315, 0.8008, 0.9606], ["O", 0.3396, 0.1996, 0.6803], ["O", 0.3835, 0.557, 0.783], ["O", 0.6354, 0.0256, 0.7328], ["O", 0.6584, 0.5336, 0.7306], ["Ti", 0.9774, 0.3259, 0.9356], ["O", 0.9845, 0.616, 0.8442], ["O", 0.1635, 0.3347, 0.9619], ["O", 0.0464, 0.9409, 0.8993], ["O", 0.0407, 0.7015, 0.9083], ["Ga", 0.6437, 0.0361, 0.7766], ["O", 0.0127, 0.5017, 0.6775], ["Ti", 0.2644, 0.8747, 0.7668], ["Ti", 0.6845, 0.6933, 0.7048], ["Ga", 0.1064, 0.133, 0.8904], ["O", 0.1082, 0.3192, 0.8557], ["O", 0.6538, 0.8822, 0.7935], ["Ga", 0.2212, 0.3845, 0.7554], ["O", 0.6588, 0.3281, 0.9602], ["O", 0.8129, 0.1796, 0.6793], ["O", 0.6859, 0.5191, 0.85], ["O", 0.6549, 0.9773, 0.9052], ["O", 0.5179, 0.0031, 0.68], ["O", 0.6455, 0.7589, 0.8508], ["O", 0.0979, 0.1608, 0.7404], ["Ga", 0.1234, 0.5934, 0.8226], ["Ti", 0.6821, 0.1821, 0.7063], ["O", 0.537, 0.5166, 0.6787], ["Ti", 0.0488, 0.7936, 0.8703], ["Ti", 0.7856, 0.8783, 0.8268], ["O", 0.0845, 0.4396, 0.7494], ["O", 0.3484, 0.7981, 0.9086]]}, "definitions": "The barrier for holes is the channel's valence edge less the insulator's, and that for electrons is the insulator's conduction edge less the channel's. By our own rule, the glass's valence edge passes over one filled level for every 20 anions, which in oxides usually puts it 0.2 to 0.7 eV under the highest, and with nitrogen can put it further. Its conduction edge passes over up to as many empty levels that are spread over fewer than ten atoms.", "run_times": ["r²SCAN and HSE06 on the channel's crystal (8 atoms): 8 s on 16 vCPUs (Intel Xeon).", "melt, quench and vibrations of the glass with PET-MAD, 6 runs (112 atoms): 2,426 to 2,593 s each on 4 vCPUs (AMD EPYC).", "r²SCAN relaxation of the glass in the DFT code, 6 runs (112 atoms): 169 to 519 s each on 16 vCPUs (AMD EPYC).", "levels of the glass in the DFT code, once with HSE06 and twice with dielectric-dependent PBE0, 6 runs (112 atoms): 354 to 638 s each on 16 vCPUs (AMD EPYC).", "melt and quench of the insulator on the channel with PET-MAD, 10 runs (278 atoms): 991 to 1,732 s each on 16 vCPUs (AMD EPYC, Intel Xeon).", "r²SCAN relaxation of the stack in the DFT code, 10 runs (374 atoms): 245 to 573 s each on 16 vCPUs (Intel Xeon)."]}